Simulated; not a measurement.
{"material": "amorphous Mg₀.₇Al₀.₃O₁.₁₅ on GaSb", "family": "amorphous insulators on silicon, germanium and other cubic channels", "design": {"channel": "GaSb", "host": "Mg", "guest": "Al", "share": 0.3, "nitrogen": 0}, "what": "one periodic stack of amorphous Mg₀.₇Al₀.₃O₁.₁₅ and GaSb(001), with two interfaces", "formula": "Al28Ga48Mg65O119Sb40", "method": "A stack is periodic, with two abrupt interfaces on GaSb(001), and has no native oxide, interlayer, hydrogen or fixed charge. Both of the channel's faces end in Ga. The insulator has just enough extra anions to take the electrons of the faces' cut bonds. The insulator was melted and quenched between the faces by the learned potential PET-MAD, with every mass set to 25 u, under restraints that keep the channel whole, its back bonds free of anions, the anions apart and the film unpolarised. Then r²SCAN relaxed it for up to about eight steps at one k-point, with the channel's inner planes held, and lined up the two sides by the potentials at their atoms. The insulator's edges are medians over 6 cells of the glass alone, which PET-MAD quenched and r²SCAN relaxed. They are from PBE0 with 1/ε∞ of exact exchange, in one snapshot of PET-MAD's zero-point and 300 K vibrations. The channel's edges are HSE06's at r²SCAN's lattice, with the valence edge raised as spin–orbit coupling raises r²SCAN's. The code is our DFT code, but for the channel's lattice and spin–orbit shift and the glass's ε∞, which are VASP's.", "check_against_measurements": {"summary": "This method failed its check, against internal photoemission from one group on 12 channels and photoemission from seven groups on silicon. Between channels, a change in the insulator's conduction edge over the channel's valence edge was 0.68 eV off (root mean square), where 0.5 was allowed and predicting no change gives 0.70. A change of insulator was 0.69 eV off for electrons, against 0.64, and 0.87 for holes, against 0.92. Without silica, both were about twice as far off as predicting no change. Against internal photoemission, the conduction edges of insulators other than silica lay 0.5 eV too low on silicon, on average, and 0.5 eV too high on germanium. Barriers for holes were 0.7 eV too high on average, and Al₂O₃'s and HfO₂'s on silicon 0.9 to 2.3 eV too high. Nine of the alloy channels weren't compared, SiGe among them. The channel's gap, which the barrier for electrons subtracts, is unchecked, as are the density, the permittivity and the bonds.", "properties": {}}, "caveats": ["The potential feels no long-range field, and it sets where the ions near the interface end up, and so the interface's dipole. Melting eight pairs again in r²SCAN moved their mean barriers by up to 0.7 eV, and the standard errors leave that out.", "A stack has a gap if r²SCAN gives it over 0.3 eV at its one k-point. The others are averaged in, and the mean is unsound if they are the majority.", "By our own rule, a cell is partly crystallised if its cations' strongest Bragg peak is over half a perfect crystal's. Glassy ones have 0.15 to 0.4 of it, and some lie between.", "The hybrid's gaps of these glasses can miss those of real films by about 2 eV either way. Silica's is 9.9 eV against a measured 8.9 (Afanas'ev and Stesmans, 2000)."], "this_stack": {"electron_barrier_ev": 2.303, "hole_barrier_ev": 3.329, "r2scan_gap_at_one_k_point_ev": 1.084}, "mean_of_all_stacks": {"electron_barrier_ev": 2.157, "hole_barrier_ev": 3.474, "percent_with_a_gap": 90.0}, "partly_crystallised": false, "strongest_bragg_peak_of_the_cations": 0.128, "mean_atom_of_the_channel_faces": {"bonds_to_insulator_anions": 2.0, "bonds_to_insulator_cations": 0.312, "bonds_along_the_face": 0.0, "share_with_under_four_bonds": 0.0}, "largest_force_left_ev_angstrom": 1.142, "quench_ps": 14.4, "structure_from_learned_potential": {"lattice_angstrom": [[12.272, 0.0, 0.0], [0.0, 12.272, 0.0], [0.0, 0.0, 34.365]], "sites_fractional": [["Ga", 0.0362, 0.0396, 0.4335], ["Ga", 0.2037, 0.2363, 0.4531], ["Ga", 0.9697, 0.4707, 0.4509], ["Ga", 0.2924, 0.7865, 0.4476], ["Ga", 0.4942, 0.9916, 0.4447], ["Ga", 0.7623, 0.2896, 0.4543], ["Ga", 0.5477, 0.5262, 0.4446], ["Ga", 0.7189, 0.7389, 0.4442], ["Sb", 0.1128, 0.3726, 0.4027], ["Sb", 0.3698, 0.1383, 0.4082], ["Sb", 0.1359, 0.8748, 0.4012], ["Sb", 0.3816, 0.6258, 0.4058], ["Sb", 0.6377, 0.38, 0.3993], ["Sb", 0.8637, 0.1348, 0.4054], ["Sb", 0.619, 0.8761, 0.3974], ["Sb", 0.8761, 0.628, 0.4072], ["Ga", 0.9956, 0.2475, 0.3568], ["Ga", 0.258, 0.0088, 0.358], ["Ga", 0.999, 0.7482, 0.3588], ["Ga", 0.2492, 0.5004, 0.3597], ["Ga", 0.4993, 0.2515, 0.359], ["Ga", 0.7514, 0.0013, 0.3572], ["Ga", 0.4956, 0.7473, 0.3559], ["Ga", 0.7608, 0.509, 0.3568], ["Sb", 0.125, 0.125, 0.3125], ["Sb", 0.375, 0.375, 0.3125], ["Sb", 0.125, 0.625, 0.3125], ["Sb", 0.375, 0.875, 0.3125], ["Sb", 0.625, 0.125, 0.3125], ["Sb", 0.875, 0.375, 0.3125], ["Sb", 0.625, 0.625, 0.3125], ["Sb", 0.875, 0.875, 0.3125], ["Ga", 0.0, 0.0, 0.2678], ["Ga", 0.25, 0.25, 0.2678], ["Ga", 0.0, 0.5, 0.2678], ["Ga", 0.25, 0.75, 0.2678], ["Ga", 0.5, 0.0, 0.2678], ["Ga", 0.75, 0.25, 0.2678], ["Ga", 0.5, 0.5, 0.2678], ["Ga", 0.75, 0.75, 0.2678], ["Sb", 0.125, 0.375, 0.2232], ["Sb", 0.375, 0.125, 0.2232], ["Sb", 0.125, 0.875, 0.2232], ["Sb", 0.375, 0.625, 0.2232], ["Sb", 0.625, 0.375, 0.2232], ["Sb", 0.875, 0.125, 0.2232], ["Sb", 0.625, 0.875, 0.2232], ["Sb", 0.875, 0.625, 0.2232], ["Ga", 0.0, 0.25, 0.1786], ["Ga", 0.25, 0.0, 0.1786], ["Ga", 0.0, 0.75, 0.1786], ["Ga", 0.25, 0.5, 0.1786], ["Ga", 0.5, 0.25, 0.1786], ["Ga", 0.75, 0.0, 0.1786], ["Ga", 0.5, 0.75, 0.1786], ["Ga", 0.75, 0.5, 0.1786], ["Sb", 0.125, 0.125, 0.1339], ["Sb", 0.375, 0.375, 0.1339], ["Sb", 0.125, 0.625, 0.1339], ["Sb", 0.375, 0.875, 0.1339], ["Sb", 0.625, 0.125, 0.1339], ["Sb", 0.875, 0.375, 0.1339], ["Sb", 0.625, 0.625, 0.1339], ["Sb", 0.875, 0.875, 0.1339], ["Ga", 0.0047, 0.9972, 0.0922], ["Ga", 0.2492, 0.2534, 0.0882], ["Ga", 0.9965, 0.5081, 0.0878], ["Ga", 0.2514, 0.7498, 0.0879], ["Ga", 0.5067, 0.9935, 0.0891], ["Ga", 0.7541, 0.2481, 0.0891], ["Ga", 0.507, 0.4931, 0.0908], ["Ga", 0.7507, 0.7504, 0.0878], ["Sb", 0.1287, 0.3885, 0.042], ["Sb", 0.3892, 0.1308, 0.0465], ["Sb", 0.1288, 0.886, 0.0439], ["Sb", 0.3849, 0.6156, 0.0457], ["Sb", 0.6287, 0.3739, 0.0436], ["Sb", 0.8847, 0.1199, 0.0496], ["Sb", 0.6366, 0.8831, 0.0407], ["Sb", 0.8793, 0.6374, 0.0403], ["Ga", 0.0366, 0.2209, 0.0059], ["Ga", 0.2465, 0.0333, 0.0029], ["Ga", 0.9616, 0.816, 0.9996], ["Ga", 0.2886, 0.476, 0.997], ["Ga", 0.4832, 0.2746, 0.9981], ["Ga", 0.7659, 0.0184, 0.9929], ["Ga", 0.5474, 0.7047, 0.007], ["Ga", 0.7493, 0.5024, 0.9986], ["Mg", 0.1553, 0.8499, 0.944], ["O", 0.2332, 0.3228, 0.4967], ["Mg", 0.6563, 0.1445, 0.9319], ["O", 0.3447, 0.5499, 0.5313], ["O", 0.3319, 0.2702, 0.6664], ["O", 0.1566, 0.9034, 0.6118], ["O", 0.7436, 0.1732, 0.981], ["O", 0.7587, 0.3307, 0.7567], ["O", 0.8869, 0.9072, 0.6186], ["Mg", 0.8379, 0.6326, 0.5954], ["O", 0.6982, 0.9892, 0.9436], ["Al", 0.0161, 0.9265, 0.8774], ["Al", 0.5695, 0.3718, 0.8371], ["Al", 0.5618, 0.6295, 0.8624], ["O", 0.8453, 0.8005, 0.8288], ["O", 0.5451, 0.1151, 0.8924], ["Mg", 0.2648, 0.6862, 0.5399], ["O", 0.7364, 0.8211, 0.4877], ["Al", 0.8657, 0.3671, 0.6251], ["O", 0.9335, 0.7351, 0.7514], ["O", 0.94, 0.2097, 0.8133], ["O", 0.9981, 0.1043, 0.5773], ["Mg", 0.4644, 0.1953, 0.645], ["Al", 0.5501, 0.9895, 0.8699], ["Mg", 0.1948, 0.891, 0.8179], ["O", 0.1687, 0.1592, 0.9795], ["O", 0.3961, 0.8878, 0.4661], ["O", 0.5049, 0.8687, 0.7054], ["Al", 0.591, 0.5854, 0.7836], ["O", 0.6836, 0.9361, 0.864], ["Mg", 0.1874, 0.6819, 0.7855], ["Mg", 0.3547, 0.5672, 0.8341], ["Mg", 0.1923, 0.2356, 0.7617], ["O", 0.3209, 0.187, 0.9154], ["Mg", 0.8213, 0.1812, 0.7661], ["O", 0.0793, 0.9349, 0.706], ["Mg", 0.0438, 0.4834, 0.6034], ["O", 0.7794, 0.3337, 0.6635], ["O", 0.3303, 0.3227, 0.7489], ["Al", 0.0099, 0.3323, 0.8174], ["Mg", 0.1629, 0.4694, 0.7703], ["O", 0.4358, 0.6774, 0.6933], ["O", 0.1424, 0.1322, 0.6638], ["Mg", 0.4248, 0.2291, 0.7726], ["O", 0.8346, 0.2983, 0.5814], ["Mg", 0.9605, 0.8463, 0.7912], ["Mg", 0.0831, 0.8022, 0.5142], ["O", 0.343, 0.3343, 0.9828], ["Mg", 0.3613, 0.8151, 0.8692], ["O", 0.1123, 0.1204, 0.469], ["O", 0.5384, 0.7227, 0.5414], ["O", 0.0054, 0.9304, 0.528], ["O", 0.0758, 0.5908, 0.8055], ["O", 0.2942, 0.5623, 0.7817], ["O", 0.006, 0.3343, 0.6322], ["O", 0.3074, 0.6863, 0.5948], ["Mg", 0.502, 0.5704, 0.5305], ["Mg", 0.9314, 0.7079, 0.9127], ["Al", 0.1243, 0.3911, 0.5225], ["O", 0.048, 0.9525, 0.829], ["Mg", 0.0146, 0.9499, 0.5888], ["O", 0.9079, 0.9999, 0.761], ["O", 0.7846, 0.7786, 0.9185], ["O", 0.5312, 0.2452, 0.9495], ["O", 0.7103, 0.8705, 0.7719], ["Mg", 0.5107, 0.8647, 0.5158], ["Mg", 0.5131, 0.9436, 0.6486], ["Mg", 0.0084, 0.0763, 0.7981], ["O", 0.796, 0.7049, 0.6466], ["O", 0.3243, 0.1782, 0.8132], ["O", 0.4159, 0.4733, 0.6132], ["Mg", 0.7448, 0.5744, 0.6799], ["O", 0.6555, 0.6157, 0.9846], ["O", 0.3533, 0.1054, 0.6145], ["Al", 0.7824, 0.9584, 0.7389], ["Al", 0.0121, 0.6069, 0.5272], ["O", 0.4998, 0.1073, 0.7482], ["O", 0.4285, 0.6626, 0.875], ["Al", 0.6379, 0.3512, 0.6604], ["Mg", 0.0558, 0.2636, 0.6807], ["Al", 0.2862, 0.3582, 0.7027], ["Al", 0.8881, 0.8177, 0.6578], ["Mg", 0.766, 0.4641, 0.8962], ["O", 0.6883, 0.2366, 0.4971], ["O", 0.6349, 0.7311, 0.8378], ["O", 0.2951, 0.9568, 0.9587], ["O", 0.8016, 0.4151, 0.9559], ["Mg", 0.9686, 0.5776, 0.7596], ["O", 0.2879, 0.9695, 0.8568], ["Mg", 0.845, 0.137, 0.5768], ["Mg", 0.171, 0.9711, 0.6629], ["O", 0.3835, 0.8656, 0.6352], ["Mg", 0.7974, 0.2264, 0.8503], ["O", 0.2084, 0.2529, 0.5934], ["O", 0.5531, 0.2875, 0.7958], ["O", 0.0254, 0.2948, 0.5328], ["O", 0.1117, 0.593, 0.7263], ["Mg", 0.02, 0.3233, 0.9159], ["O", 0.1475, 0.3462, 0.7168], ["Mg", 0.673, 0.0838, 0.5141], ["O", 0.3948, 0.8906, 0.5533], ["Mg", 0.0646, 0.7737, 0.7166], ["O", 0.1566, 0.4606, 0.5647], ["Al", 0.3563, 0.041, 0.8191], ["O", 0.4684, 0.323, 0.8689], ["O", 0.1665, 0.3564, 0.9303], ["O", 0.5473, 0.08, 0.6676], ["Mg", 0.4478, 0.7774, 0.5903], ["O", 0.129, 0.0859, 0.7584], ["Mg", 0.6005, 0.116, 0.795], ["Al", 0.1892, 0.9532, 0.7426], ["O", 0.2929, 0.9307, 0.7043], ["Mg", 0.1648, 0.7352, 0.6204], ["O", 0.7502, 0.0252, 0.5567], ["Al", 0.4614, 0.2247, 0.9049], ["Mg", 0.8577, 0.3596, 0.7146], ["Mg", 0.4605, 0.5379, 0.6615], ["O", 0.7404, 0.1298, 0.8133], ["Mg", 0.3023, 0.9391, 0.5116], ["O", 0.5541, 0.0077, 0.4929], ["Mg", 0.7887, 0.4359, 0.7965], ["O", 0.2421, 0.7426, 0.8372], ["Mg", 0.0813, 0.0823, 0.5274], ["O", 0.714, 0.3831, 0.8463], ["O", 0.5829, 0.2738, 0.7], ["Mg", 0.0032, 0.0684, 0.7184], ["O", 0.4959, 0.7424, 0.9569], ["Al", 0.2511, 0.2583, 0.9529], ["Mg", 0.3784, 0.6591, 0.9298], ["O", 0.1266, 0.5626, 0.643], ["O", 0.9441, 0.4372, 0.7918], ["O", 0.5648, 0.2978, 0.6207], ["Mg", 0.9754, 0.5848, 0.6723], ["O", 0.5445, 0.4948, 0.7484], ["O", 0.887, 0.5111, 0.6296], ["Mg", 0.8875, 0.379, 0.535], ["O", 0.6499, 0.5788, 0.8969], ["O", 0.2857, 0.4548, 0.8657], ["O", 0.5936, 0.4591, 0.5567], ["Mg", 0.4398, 0.8892, 0.9489], ["Mg", 0.6818, 0.7994, 0.6678], ["O", 0.6348, 0.6287, 0.4702], ["O", 0.1195, 0.5783, 0.8932], ["Mg", 0.29, 0.3158, 0.8398], ["O", 0.861, 0.3875, 0.4758], ["Al", 0.2012, 0.5899, 0.6855], ["O", 0.3069, 0.9651, 0.779], ["O", 0.1024, 0.9877, 0.9149], ["O", 0.2922, 0.5366, 0.9477], ["O", 0.5328, 0.5205, 0.8278], ["Al", 0.2483, 0.1896, 0.6358], ["Mg", 0.3194, 0.1877, 0.5608], ["O", 0.6134, 0.854, 0.621], ["O", 0.7155, 0.0846, 0.7322], ["Mg", 0.6082, 0.3555, 0.747], ["O", 0.498, 0.4434, 0.4849], ["O", 0.8752, 0.5241, 0.7123], ["Al", 0.8167, 0.2692, 0.9541], ["O", 0.5016, 0.6927, 0.7703], ["O", 0.4393, 0.3031, 0.549], ["O", 0.0266, 0.761, 0.9569], ["Mg", 0.6865, 0.7051, 0.5235], ["Al", 0.2161, 0.4803, 0.9082], ["Mg", 0.9691, 0.049, 0.9414], ["Mg", 0.2877, 0.5257, 0.5879], ["O", 0.1407, 0.8296, 0.768], ["O", 0.0454, 0.787, 0.8811], ["O", 0.229, 0.7306, 0.679], ["O", 0.9938, 0.3734, 0.8662], ["O", 0.6141, 0.4908, 0.6649], ["O", 0.0063, 0.7423, 0.6645], ["Al", 0.1637, 0.7082, 0.8791], ["O", 0.7927, 0.7529, 0.5612], ["O", 0.4719, 0.8984, 0.8959], ["Mg", 0.257, 0.0365, 0.9075], ["Al", 0.5972, 0.1325, 0.7099], ["O", 0.8037, 0.8809, 0.6957], ["Mg", 0.3015, 0.9608, 0.5925], ["O", 0.3165, 0.4996, 0.6943], ["Al", 0.3535, 0.8049, 0.6803], ["Mg", 0.0547, 0.247, 0.5871], ["O", 0.4979, 0.016, 0.823], ["O", 0.1055, 0.6882, 0.5552], ["O", 0.6666, 0.6954, 0.7118], ["O", 0.9236, 0.5303, 0.5564], ["O", 0.0608, 0.5002, 0.4937], ["Al", 0.5357, 0.7385, 0.7241], ["O", 0.9408, 0.216, 0.7174], ["O", 0.962, 0.7117, 0.4974], ["Mg", 0.402, 0.5633, 0.7415], ["Al", 0.5031, 0.3884, 0.5878], ["Mg", 0.7458, 0.8897, 0.5901], ["Mg", 0.7851, 0.6597, 0.8444], ["O", 0.2316, 0.7924, 0.4971], ["O", 0.9606, 0.2242, 0.9554], ["Mg", 0.7772, 0.7226, 0.7524], ["Mg", 0.421, 0.9732, 0.7367], ["O", 0.24, 0.059, 0.5392], ["Mg", 0.362, 0.405, 0.5109], ["O", 0.7363, 0.5909, 0.7903], ["Al", 0.7692, 0.9162, 0.9066], ["O", 0.8775, 0.5795, 0.8799], ["O", 0.8952, 0.9799, 0.8966], ["Mg", 0.0092, 0.5311, 0.8519], ["Mg", 0.5822, 0.3418, 0.518], ["O", 0.1502, 0.3325, 0.805], ["O", 0.779, 0.2362, 0.9067], ["Mg", 0.661, 0.6936, 0.9353], ["Al", 0.7122, 0.8503, 0.8231], ["O", 0.904, 0.9513, 0.9817], ["Mg", 0.871, 0.8327, 0.5184], ["O", 0.2596, 0.7626, 0.9141]]}, "structure_after_r2scan": {"lattice_angstrom": [[12.272, 0.0, 0.0], [0.0, 12.272, 0.0], [0.0, 0.0, 34.365]], "sites_fractional": [["Ga", 0.0256, 0.0163, 0.4455], ["Ga", 0.1942, 0.237, 0.451], ["Ga", 0.9545, 0.4626, 0.4469], ["Ga", 0.2782, 0.771, 0.4458], ["Ga", 0.4814, 0.9777, 0.4448], ["Ga", 0.7596, 0.2717, 0.4503], ["Ga", 0.5295, 0.5035, 0.4398], ["Ga", 0.6886, 0.7221, 0.4482], ["Sb", 0.1033, 0.3697, 0.4007], ["Sb", 0.3659, 0.1353, 0.4098], ["Sb", 0.1276, 0.8709, 0.4018], ["Sb", 0.3728, 0.6164, 0.4038], ["Sb", 0.6382, 0.3706, 0.3964], ["Sb", 0.865, 0.1179, 0.4074], ["Sb", 0.6118, 0.8683, 0.3983], ["Sb", 0.8597, 0.6275, 0.4095], ["Ga", 0.9889, 0.2388, 0.357], ["Ga", 0.2539, 0.0061, 0.3594], ["Ga", 0.9913, 0.7434, 0.3601], ["Ga", 0.2434, 0.4953, 0.3584], ["Ga", 0.4949, 0.2464, 0.3591], ["Ga", 0.7464, 0.9947, 0.3579], ["Ga", 0.4897, 0.7414, 0.3557], ["Ga", 0.7589, 0.5076, 0.3563], ["Sb", 0.125, 0.125, 0.3125], ["Sb", 0.375, 0.375, 0.3125], ["Sb", 0.125, 0.625, 0.3125], ["Sb", 0.375, 0.875, 0.3125], ["Sb", 0.625, 0.125, 0.3125], ["Sb", 0.875, 0.375, 0.3125], ["Sb", 0.625, 0.625, 0.3125], ["Sb", 0.875, 0.875, 0.3125], ["Ga", 0.0, 0.0, 0.2678], ["Ga", 0.25, 0.25, 0.2678], ["Ga", 0.0, 0.5, 0.2678], ["Ga", 0.25, 0.75, 0.2678], ["Ga", 0.5, 0.0, 0.2678], ["Ga", 0.75, 0.25, 0.2678], ["Ga", 0.5, 0.5, 0.2678], ["Ga", 0.75, 0.75, 0.2678], ["Sb", 0.125, 0.375, 0.2232], ["Sb", 0.375, 0.125, 0.2232], ["Sb", 0.125, 0.875, 0.2232], ["Sb", 0.375, 0.625, 0.2232], ["Sb", 0.625, 0.375, 0.2232], ["Sb", 0.875, 0.125, 0.2232], ["Sb", 0.625, 0.875, 0.2232], ["Sb", 0.875, 0.625, 0.2232], ["Ga", 0.0, 0.25, 0.1786], ["Ga", 0.25, 0.0, 0.1786], ["Ga", 0.0, 0.75, 0.1786], ["Ga", 0.25, 0.5, 0.1786], ["Ga", 0.5, 0.25, 0.1786], ["Ga", 0.75, 0.0, 0.1786], ["Ga", 0.5, 0.75, 0.1786], ["Ga", 0.75, 0.5, 0.1786], ["Sb", 0.125, 0.125, 0.1339], ["Sb", 0.375, 0.375, 0.1339], ["Sb", 0.125, 0.625, 0.1339], ["Sb", 0.375, 0.875, 0.1339], ["Sb", 0.625, 0.125, 0.1339], ["Sb", 0.875, 0.375, 0.1339], ["Sb", 0.625, 0.625, 0.1339], ["Sb", 0.875, 0.875, 0.1339], ["Ga", 0.0067, 0.9956, 0.0923], ["Ga", 0.2503, 0.2518, 0.0882], ["Ga", 0.9997, 0.5058, 0.087], ["Ga", 0.2538, 0.7464, 0.0876], ["Ga", 0.5094, 0.9899, 0.0889], ["Ga", 0.7564, 0.2456, 0.089], ["Ga", 0.5087, 0.4905, 0.0902], ["Ga", 0.7522, 0.7484, 0.0875], ["Sb", 0.1308, 0.3828, 0.0404], ["Sb", 0.3877, 0.1246, 0.0473], ["Sb", 0.1295, 0.8814, 0.0443], ["Sb", 0.3846, 0.6098, 0.0441], ["Sb", 0.6293, 0.3672, 0.043], ["Sb", 0.8872, 0.117, 0.0483], ["Sb", 0.6369, 0.8781, 0.0395], ["Sb", 0.8805, 0.6334, 0.0399], ["Ga", 0.0411, 0.2149, 0.0039], ["Ga", 0.2485, 0.0243, 0.0027], ["Ga", 0.9672, 0.8081, 0.9989], ["Ga", 0.2938, 0.4642, 0.9955], ["Ga", 0.486, 0.2605, 0.9985], ["Ga", 0.7715, 0.0109, 0.9917], ["Ga", 0.55, 0.6968, 0.0067], ["Ga", 0.7523, 0.4943, 0.9986], ["Mg", 0.1614, 0.8394, 0.9439], ["O", 0.2127, 0.331, 0.4936], ["Mg", 0.6643, 0.1345, 0.9305], ["O", 0.3509, 0.5439, 0.5278], ["O", 0.3324, 0.2636, 0.6608], ["O", 0.1651, 0.8947, 0.6113], ["O", 0.753, 0.1649, 0.9788], ["O", 0.7586, 0.3166, 0.7524], ["O", 0.9029, 0.905, 0.6211], ["Mg", 0.8576, 0.6366, 0.5916], ["O", 0.7046, 0.98, 0.9426], ["Al", 0.0214, 0.9128, 0.8764], ["Al", 0.579, 0.3637, 0.8379], ["Al", 0.5675, 0.6162, 0.8618], ["O", 0.8499, 0.7883, 0.8273], ["O", 0.5563, 0.1066, 0.8894], ["Mg", 0.2148, 0.643, 0.5368], ["O", 0.6999, 0.7999, 0.4936], ["Al", 0.8719, 0.3561, 0.6187], ["O", 0.9399, 0.7206, 0.7498], ["O", 0.9417, 0.1976, 0.812], ["O", 0.0042, 0.0921, 0.5688], ["Mg", 0.4661, 0.1837, 0.6453], ["Al", 0.5539, 0.9763, 0.8703], ["Mg", 0.1991, 0.8785, 0.8161], ["O", 0.1722, 0.1497, 0.979], ["O", 0.3775, 0.8769, 0.4602], ["O", 0.4975, 0.8507, 0.7046], ["Al", 0.5964, 0.5705, 0.7818], ["O", 0.6865, 0.9204, 0.8639], ["Mg", 0.189, 0.6656, 0.7855], ["Mg", 0.3638, 0.5469, 0.8334], ["Mg", 0.1807, 0.2227, 0.7539], ["O", 0.329, 0.1729, 0.915], ["Mg", 0.8197, 0.1675, 0.7629], ["O", 0.0819, 0.9203, 0.7038], ["Mg", 0.0709, 0.4533, 0.6043], ["O", 0.7888, 0.3324, 0.659], ["O", 0.3268, 0.2917, 0.7439], ["Al", 0.0099, 0.3213, 0.8128], ["Mg", 0.1642, 0.4589, 0.77], ["O", 0.4428, 0.6579, 0.6921], ["O", 0.1463, 0.1207, 0.6581], ["Mg", 0.4224, 0.2197, 0.7752], ["O", 0.8239, 0.2864, 0.5773], ["Mg", 0.9648, 0.833, 0.7899], ["Mg", 0.0651, 0.7941, 0.5033], ["O", 0.3472, 0.3223, 0.9821], ["Mg", 0.3661, 0.803, 0.8681], ["O", 0.1083, 0.1224, 0.4696], ["O", 0.554, 0.6953, 0.5479], ["O", 0.002, 0.9362, 0.5097], ["O", 0.0754, 0.5719, 0.8047], ["O", 0.2993, 0.5451, 0.7818], ["O", 0.0083, 0.3122, 0.6282], ["O", 0.2795, 0.6745, 0.5888], ["Mg", 0.5093, 0.5592, 0.5225], ["Mg", 0.9333, 0.6982, 0.9128], ["Al", 0.1097, 0.4064, 0.5197], ["O", 0.0518, 0.939, 0.8279], ["Mg", 0.0261, 0.9477, 0.5914], ["O", 0.9086, 0.9859, 0.761], ["O", 0.7886, 0.7678, 0.92], ["O", 0.5344, 0.2197, 0.9513], ["O", 0.7134, 0.8559, 0.7708], ["Mg", 0.5468, 0.8416, 0.5206], ["Mg", 0.5174, 0.9275, 0.6473], ["Mg", 0.0093, 0.0631, 0.7974], ["O", 0.8152, 0.6887, 0.6462], ["O", 0.3352, 0.1655, 0.8183], ["O", 0.4277, 0.4655, 0.6102], ["Mg", 0.7436, 0.5611, 0.6804], ["O", 0.6593, 0.6085, 0.9854], ["O", 0.3574, 0.093, 0.6116], ["Al", 0.7848, 0.9441, 0.7384], ["Al", 0.9585, 0.6171, 0.5165], ["O", 0.5073, 0.1022, 0.7513], ["O", 0.4331, 0.6496, 0.8736], ["Al", 0.6458, 0.3374, 0.6569], ["Mg", 0.0547, 0.2443, 0.6767], ["Al", 0.2859, 0.3424, 0.6993], ["Al", 0.9035, 0.8088, 0.6582], ["Mg", 0.7689, 0.4528, 0.8953], ["O", 0.6841, 0.2197, 0.4933], ["O", 0.6429, 0.7151, 0.8371], ["O", 0.2973, 0.9451, 0.9594], ["O", 0.8053, 0.4081, 0.956], ["Mg", 0.9732, 0.5631, 0.7556], ["O", 0.2909, 0.9536, 0.855], ["Mg", 0.8518, 0.1332, 0.5639], ["Mg", 0.1775, 0.9636, 0.662], ["O", 0.3949, 0.8372, 0.6323], ["Mg", 0.801, 0.2163, 0.8478], ["O", 0.2112, 0.2414, 0.5875], ["O", 0.5529, 0.2809, 0.7969], ["O", 0.0093, 0.3271, 0.5395], ["O", 0.1239, 0.5837, 0.7285], ["Mg", 0.0255, 0.3106, 0.9119], ["O", 0.1459, 0.3328, 0.7108], ["Mg", 0.6693, 0.0682, 0.5086], ["O", 0.4126, 0.8731, 0.5518], ["Mg", 0.0741, 0.7569, 0.716], ["O", 0.1645, 0.4785, 0.559], ["Al", 0.3613, 0.0259, 0.8181], ["O", 0.4966, 0.323, 0.8756], ["O", 0.172, 0.3413, 0.928], ["O", 0.5147, 0.0596, 0.6754], ["Mg", 0.4263, 0.7429, 0.5835], ["O", 0.1276, 0.0711, 0.7562], ["Mg", 0.5956, 0.1112, 0.8001], ["Al", 0.1933, 0.9406, 0.7407], ["O", 0.2942, 0.9202, 0.701], ["Mg", 0.1658, 0.7298, 0.625], ["O", 0.7687, 0.0065, 0.5459], ["Al", 0.4705, 0.2131, 0.9049], ["Mg", 0.865, 0.3474, 0.7124], ["Mg", 0.4662, 0.5197, 0.661], ["O", 0.7416, 0.12, 0.8105], ["Mg", 0.3124, 0.9069, 0.5114], ["O", 0.547, 0.9887, 0.4924], ["Mg", 0.7929, 0.4215, 0.792], ["O", 0.2436, 0.7305, 0.8364], ["Mg", 0.0989, 0.0615, 0.5233], ["O", 0.7251, 0.375, 0.8432], ["O", 0.5908, 0.2568, 0.6959], ["Mg", 0.9998, 0.0489, 0.7179], ["O", 0.5008, 0.7313, 0.9561], ["Al", 0.2572, 0.2453, 0.9516], ["Mg", 0.385, 0.6472, 0.9287], ["O", 0.1304, 0.5412, 0.6452], ["O", 0.9472, 0.4152, 0.7818], ["O", 0.5674, 0.2835, 0.618], ["Mg", 0.9728, 0.575, 0.664], ["O", 0.5485, 0.4794, 0.7469], ["O", 0.9131, 0.4979, 0.6149], ["Mg", 0.8591, 0.3866, 0.5324], ["O", 0.6515, 0.5649, 0.8975], ["O", 0.2911, 0.4328, 0.8633], ["O", 0.5927, 0.4384, 0.5493], ["Mg", 0.4421, 0.8778, 0.9501], ["Mg", 0.6988, 0.7885, 0.6667], ["O", 0.6057, 0.6066, 0.4698], ["O", 0.1313, 0.5649, 0.8926], ["Mg", 0.2699, 0.2971, 0.8375], ["O", 0.8545, 0.3714, 0.4721], ["Al", 0.2064, 0.5736, 0.6864], ["O", 0.3105, 0.9602, 0.7759], ["O", 0.1087, 0.9754, 0.9135], ["O", 0.3026, 0.5209, 0.9456], ["O", 0.5404, 0.5089, 0.8266], ["Al", 0.2514, 0.1801, 0.6307], ["Mg", 0.3265, 0.1671, 0.558], ["O", 0.6457, 0.8738, 0.6254], ["O", 0.721, 0.0673, 0.7263], ["Mg", 0.6069, 0.3379, 0.7451], ["O", 0.4813, 0.4124, 0.4777], ["O", 0.8828, 0.5119, 0.7061], ["Al", 0.8234, 0.2631, 0.9525], ["O", 0.508, 0.6775, 0.7689], ["O", 0.4343, 0.2884, 0.5466], ["O", 0.0315, 0.7513, 0.9565], ["Mg", 0.709, 0.6704, 0.5317], ["Al", 0.226, 0.4639, 0.9065], ["Mg", 0.9755, 0.0372, 0.9403], ["Mg", 0.3041, 0.5182, 0.5839], ["O", 0.1468, 0.8165, 0.7664], ["O", 0.0491, 0.7728, 0.8806], ["O", 0.2384, 0.714, 0.6792], ["O", 0.004, 0.3639, 0.8619], ["O", 0.6187, 0.4758, 0.6633], ["O", 0.0218, 0.7306, 0.6613], ["Al", 0.1697, 0.6971, 0.8792], ["O", 0.8089, 0.764, 0.5616], ["O", 0.4702, 0.892, 0.8971], ["Mg", 0.2667, 0.021, 0.9062], ["Al", 0.5966, 0.1185, 0.7106], ["O", 0.8182, 0.8628, 0.6969], ["Mg", 0.3134, 0.9436, 0.5907], ["O", 0.3214, 0.4831, 0.6942], ["Al", 0.3631, 0.7897, 0.6799], ["Mg", 0.0576, 0.2331, 0.582], ["O", 0.5011, 0.9967, 0.8235], ["O", 0.056, 0.6826, 0.5463], ["O", 0.6716, 0.6854, 0.7095], ["O", 0.8448, 0.5526, 0.5384], ["O", 0.0343, 0.5082, 0.4912], ["Al", 0.5394, 0.7239, 0.7227], ["O", 0.9437, 0.1989, 0.7151], ["O", 0.9293, 0.726, 0.4853], ["Mg", 0.4063, 0.5509, 0.7409], ["Al", 0.5081, 0.3739, 0.5836], ["Mg", 0.7651, 0.8936, 0.5906], ["Mg", 0.7938, 0.6449, 0.8409], ["O", 0.2205, 0.7683, 0.4961], ["O", 0.967, 0.2167, 0.9534], ["Mg", 0.783, 0.7127, 0.7503], ["Mg", 0.4242, 0.9769, 0.7295], ["O", 0.2507, 0.0336, 0.5375], ["Mg", 0.3518, 0.3948, 0.5094], ["O", 0.7426, 0.5774, 0.7868], ["Al", 0.7737, 0.9038, 0.9062], ["O", 0.8825, 0.5686, 0.8794], ["O", 0.9005, 0.9661, 0.8959], ["Mg", 0.0181, 0.5226, 0.8536], ["Mg", 0.5707, 0.3216, 0.5115], ["O", 0.1492, 0.3152, 0.7997], ["O", 0.7877, 0.2335, 0.9046], ["Mg", 0.6635, 0.6819, 0.9351], ["Al", 0.7157, 0.8364, 0.8223], ["O", 0.91, 0.9432, 0.9812], ["Mg", 0.8481, 0.8512, 0.5138], ["O", 0.2654, 0.7518, 0.9138]]}, "definitions": "The barrier for holes is the channel's valence edge less the insulator's, and that for electrons is the insulator's conduction edge less the channel's. By our own rule, the glass's valence edge passes over one filled level for every 20 anions, which in oxides usually puts it 0.2 to 0.7 eV under the highest, and with nitrogen can put it further. Its conduction edge passes over up to as many empty levels that are spread over fewer than ten atoms.", "run_times": ["r²SCAN and HSE06 on the channel's crystal in our DFT code (8 atoms): 64 s on 16 vCPUs (AMD EPYC).", "melt, quench and vibrations of the glass with PET-MAD, 6 runs (129 atoms): 3,215 to 3,412 s each on 4 vCPUs (AMD EPYC).", "r²SCAN relaxation of the glass in our DFT code, 6 runs (129 atoms): 93 to 545 s each on 16 vCPUs (AMD EPYC, Intel Xeon).", "levels of the glass in our DFT code, once with HSE06 and twice with dielectric-dependent PBE0, 6 runs (129 atoms): 276 to 616 s each on 16 vCPUs (AMD EPYC, Intel Xeon).", "melt and quench of the insulator on the channel with PET-MAD, 10 runs (300 atoms): 739 to 4,702 s each on 16 vCPUs (AMD EPYC, Intel Xeon).", "r²SCAN relaxation of the stack in our DFT code, 10 runs (300 atoms): 283 to 785 s each on 16 vCPUs (AMD EPYC, Intel Xeon)."]}